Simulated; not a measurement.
{"formula": "Cr2O(PO4)", "space_group": "C2/c", "property": "altermagnetism and spin splitting", "method": {"name": "r²SCAN+U (U = 1 eV on Cr)", "program": "dft", "known_error": "Its classing of a given order agreed with a second analysis for all 137 antiferromagnets in our tests, and r²SCAN overstated the largest splitting by 40% in the one metal that we set against photoemission (Yang et al., arXiv:2405.12575)."}, "notes": ["A mean splitting is over a k-mesh with points where symmetry allows no splitting, which in our tests made it typically 5% too low, and can hide most of a small one.", "The remaining notes are on the crystal's structure and ground state.", "In our tests on oxides, the gap in r²SCAN with a U missed measured ones by 0.5 eV on average, and was about as often too wide as too narrow.", "r²SCAN+U can choose the wrong magnetic order, or give one to a crystal that really has none."], "values": {"is_altermagnet": true, "largest_spin_moment_within_a_sphere_μB": 3.05, "wave_type": "d", "mean_splitting_in_the_top_1_eV_of_filled_states_eV": 0.035, "mean_splitting_in_the_bottom_1_eV_of_empty_states_eV": 0.11, "largest_splitting_in_those_filled_states_eV": 0.103, "is_clearly_below_other_sorts_of_order": true, "best_other_order_less_best_altermagnet_meV_per_magnetic_atom": 4.3}, "structure": {"cell": {"a": 7.382, "b": 8.049, "c": 6.98, "beta": 120.32}, "sites": [["Cr", "4a", 0, 0, 0], ["Cr", "4c", 0.25, 0.25, 0], ["P", "4e", 0, 0.4021, 0.25], ["O", "4e", 0, 0.8639, 0.25], ["O", "8f", 0.0472, 0.2906, 0.1046], ["O", "8f", 0.1902, 0.4807, 0.8785]], "relaxed_in": "r²SCAN+U (U = 1 eV on Cr)", "starting_structure": "a calculated one from the Materials Project"}, "ground_state": {"method": "r²SCAN+U", "program": "dft", "energy_above_hull_meV_per_atom": 40, "magnetic_order": "antiferromagnetic"}, "notes_on_the_results": {"notes": ["In the calculated order, spins are opposed in all of the Cr1–Cr2 pairs at 2.73 Å and in all of the Cr1–Cr1 pairs at 3.49 Å. An element's sites are numbered as they come in the structure. The real crystal's pattern can be another.", "It is an altermagnet, of d-wave type. No translation or inversion takes one spin's atoms to the other's, but a twofold rotation does. So the two spins' bands are split, with a sign that changes across two surfaces through Γ. Of the orders that were searched, the best that isn't an altermagnet lies 4.4 meV per Cr higher. That compares the best order of each sort on the structure and k-points of the search's rougher runs, and so leaves out what each gains by relaxing. An order that alternates from cell to cell is no altermagnet. For each of the 5 distinct ways to double the cell, the one that is most like this order was also run, with no atom moved from this order's own relaxed structure. The lowest of those, which alternates across the (001) planes, lies 4.3 meV per Cr higher. The energy that is given for the best other order counts the lowest of the doubled cells too.", "The splittings leave out spin–orbit coupling, and are between each band and the same band of the other spin at its k-point. The largest splitting found in the top 1 eV of the filled states is 0.10 eV, between −0.13 and −0.03 eV from the valence top, at the zone-boundary point k = (0.5, 0.5, 0). Bands are paired in order of energy, which understates a splitting where they cross. Here k is in the reciprocal axes of the conventional cell."]}, "run_times": {"this_property": ["r²SCAN+U single point, 6 runs (spin-polarised): from 16 s (16 atoms, 128 k-points) to 52 s (32 atoms, 4×4×4 k-mesh) on 16 vCPUs (AMD EPYC), summing to 4.0 min."]}}